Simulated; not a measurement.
{"formula": "LaNiAuAl2", "space_group": "P4/nmm", "property": "orbital make-up of the electronic states", "method": {"name": "r²SCAN, with Löwdin's projections of the states", "program": "our DFT code", "known_error": "In our tests on 61 crystals, our DFT code and VASP agreed within 0.05 eV on a centre and 1 point on a share nine times in ten, but another choice of orbitals often changes a share by 10 to 60% of itself, and typically moves a centre by 0.1 eV, or by 0.3 for an early metal's d and 0.7 for a metal's p."}, "notes": ["Our DFT code projects the states on free atoms' orbitals, made orthogonal by Löwdin's method, and our own script averages over energy, so counts and shares are approximate.", "A shell's centre is the mean energy of the middle 80% of its filled states, over all its element's atoms, and its marks are the means around their 10% and 90% points. Its count includes its share of the bonds, so a formally empty shell has one too.", "Energies are from the Fermi level, and states are counted down to −12 eV, or −17 for La 5d and Al 3p. A shell may have gaps between its marks, so its centre is a mean and needn't be a level. Weight in a distant band can pull a mark far out, and the centre too.", "Densities of states are of both spins, and are converged to about 5%, except beside narrow peaks and in dips. Those at the Fermi level are averaged over about 0.1 eV, so beside a steep edge they take in its tail.", "The rest of the states lies in shells that aren't named, such as most elements' outer s, or in no orbital, as between the atoms. Most metals' empty p shells aren't projected on, so their neighbours' counts and shares take in part of that weight.", "The d shell of La is wide enough to take in part of the neighbours' states, so its weight in the filled states and at the Fermi level can be too high.", "The f shell of La is empty in the free atom, so its count is mixed in from other states, and its weight in the filled states and at the Fermi level depends much on the projection.", "These states are calculated without spin–orbit coupling, which would split Au 5d."], "values": {"filled_shells": {"La 5d": {"electrons_per_atom": 2.2, "centre_eV": -2.47, "lower_mark_eV": -6.3, "upper_mark_eV": -0.2}, "La 4f": {"electrons_per_atom": 0.2, "centre_eV": -1.82, "lower_mark_eV": -5.2, "upper_mark_eV": -0.2}, "Ni 3d": {"electrons_per_atom": 8.9, "centre_eV": -1.93, "lower_mark_eV": -2.8, "upper_mark_eV": -1.0}, "Au 5d": {"electrons_per_atom": 9.5, "centre_eV": -5.5, "lower_mark_eV": -6.4, "upper_mark_eV": -4.5}, "Al 3p": {"electrons_per_atom": 2.3, "centre_eV": -2.86, "lower_mark_eV": -6.7, "upper_mark_eV": -0.4}}, "states_at_the_fermi_level_per_eV_per_atom": 0.69, "mean_states_per_eV_per_atom_in_ranges_from_the_fermi_level": {"−1.5 to 0 eV": 0.64, "−0.3 to 0 eV": 0.68, "0 to 0.3 eV": 0.67, "0 to 1.5 eV": 0.46}, "shares_at_the_fermi_level_percent": {"Al 3p": 37, "La 5d": 29, "Ni 3d": 18, "Au 5d": 3, "La 4f": 2, "the rest": 11}, "states_at_the_fermi_level_per_eV_per_atom_of_its_element": {"La 5d": 1.01, "La 4f": 0.083, "Ni 3d": 0.61, "Au 5d": 0.09, "Al 3p": 0.63}}, "structure": {"origin_choice": 2, "cell": {"a": 4.35, "c": 10.197}, "sites": [["La", "2c", 0.25, 0.25, 0.2338], ["Ni", "2a", 0.75, 0.25, 0], ["Au", "2c", 0.25, 0.25, 0.6407], ["Al", "2b", 0.75, 0.25, 0.5], ["Al", "2c", 0.25, 0.25, 0.8969]], "relaxed_in": "r²SCAN", "starting_structure": "a calculated one from the Open Quantum Materials Database"}, "ground_state": {"method": "r²SCAN", "program": "our DFT code", "energy_above_hull_meV_per_atom": 76, "magnetic_order": "none"}, "notes_on_the_results": {"notes": ["Within 1.5 eV of the Fermi level the density of states, per eV and atom and averaged over about 0.1 eV, is highest (1.09) at the lower end of that range. Within 1.5 eV of the Fermi level it is lowest (0.27) at the upper end of that range."]}, "run_times": {"this_property": ["Our DFT code, r²SCAN single point with density of states (10 atoms, 256 k-points, 1,575-point k-mesh for the density of states): 13 s on 16 vCPUs (Intel Xeon)."]}}